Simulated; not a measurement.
{"material": "amorphous Ta₀.₉Ca₀.₁O₂.₃₅ on GaN", "family": "amorphous insulators on GaN and silicon carbide", "design": {"channel": "GaN", "host": "Ta", "guest": "Ca", "share": 0.1, "nitrogen": 0}, "what": "one cell of amorphous Ta₀.₉Ca₀.₁O₂.₃₅", "formula": "Ca3Ta26O68", "method": "Quenched from the melt with the learned potential PET-MAD, which also gave the vibrations, and relaxed with its cell in r²SCAN (our DFT code). The gap with vibrations is from one snapshot, so its difference from the gap at rest is noisy. A gap is at Γ. It passes over one filled level for every 20 anions, and up to as many empty ones that are spread over fewer than ten atoms. The optical permittivity is from r²SCAN in VASP.", "check_against_measurements": {"summary": "Barriers for holes were compared with 18 photoemission values from three groups, mostly of simple oxides on GaN. A change of insulator within one group's values was 0.63 eV off, against 1.03 eV for predicting no change, but among the metal oxides alone it was hardly better than predicting no change. Barriers for electrons failed the same check (1.6 eV off, no better than no change), and oxynitrides, the interface's own dipole and the other properties are unchecked.", "properties": {"barrier for holes": {"bar": "missed, with an error in a change of 0.63 eV, where 0.5 was allowed and predicting no change gives 1.03", "least_change_taken_as_resolved": "0.65 eV"}}, "failed": {"barrier for electrons": "an error in a change of 1.63 eV, against a bar of 0.50 and 1.60 for predicting no change"}}, "known_limit": "Against 12 measured cases on GaN and SiC, ten of this method's conduction edges were within about 0.8 eV, as often high as low. MgO's was about 3 eV too low, and that of an oxide of Al and Ti 1.5 eV too high. So a change in the barrier for electrons between insulators was no better than predicting none.", "caveats": ["By our own rule, a cell is partly crystallised if its cations' strongest Bragg peak is over half a perfect crystal's. Glassy ones have 0.15 to 0.4 of it, and some lie between.", "The hybrid's gaps of these glasses can miss those of real films by about 2 eV either way. Silica's is 9.9 eV against a measured 8.9 (Afanas'ev and Stesmans, 2000), and MgO's barriers on GaN are 2.3 eV for holes and 0.1 for electrons, against a measured 1.2 and 2.8 (Supardan and colleagues, 2019)."], "quench_ps": 14.1, "partly_crystallised": false, "density_g_cm3": 6.851, "optical_permittivity_zz": 3.899, "gap_ev": {"r2scan": 4.023, "hse06": 5.076, "dielectric_dependent_pbe0": 5.902, "dielectric_dependent_pbe0_with_vibrations": 5.668}, "cations": {"Ca": {"anions_around": 7.0, "median_bond_angstrom": 2.46}, "Ta": {"anions_around": 5.615, "median_bond_angstrom": 1.952}}, "largest_force_left_ev_angstrom": 0.04, "structure_from_learned_potential": {"lattice_angstrom": [[11.356, 0.0, 0.0], [0.0, 11.356, 0.0], [0.0, 0.0, 11.356]], "sites_fractional": [["Ca", 0.1639, 0.9156, 0.8579], ["O", 0.4518, 0.5047, 0.8361], ["O", 0.8982, 0.7337, 0.3233], ["O", 0.326, 0.1636, 0.1287], ["Ta", 0.9001, 0.8401, 0.7685], ["Ta", 0.5573, 0.3048, 0.3778], ["Ta", 0.0444, 0.6506, 0.3601], ["Ta", 0.0802, 0.6069, 0.8724], ["O", 0.8045, 0.4793, 0.1039], ["O", 0.6771, 0.2838, 0.4869], ["O", 0.954, 0.3195, 0.9646], ["Ta", 0.227, 0.2231, 0.8589], ["O", 0.6258, 0.4164, 0.267], ["O", 0.3945, 0.7778, 0.1743], ["O", 0.1476, 0.1906, 0.2536], ["Ta", 0.5532, 0.7679, 0.1321], ["Ta", 0.2673, 0.3126, 0.1862], ["O", 0.5708, 0.8389, 0.6329], ["Ta", 0.1003, 0.9295, 0.5352], ["O", 0.4097, 0.3982, 0.1429], ["O", 0.4955, 0.9603, 0.4043], ["O", 0.0513, 0.867, 0.6823], ["O", 0.123, 0.7327, 0.2208], ["O", 0.1452, 0.1307, 0.9816], ["O", 0.7103, 0.8547, 0.4336], ["Ta", 0.3508, 0.0504, 0.4259], ["O", 0.1863, 0.388, 0.5731], ["O", 0.3626, 0.5663, 0.5983], ["Ta", 0.3299, 0.6168, 0.7503], ["Ta", 0.6309, 0.4861, 0.8205], ["Ca", 0.8522, 0.423, 0.4526], ["O", 0.5794, 0.805, 0.978], ["O", 0.8257, 0.0733, 0.3005], ["O", 0.9419, 0.7023, 0.843], ["Ta", 0.4459, 0.107, 0.7459], ["Ta", 0.6455, 0.5008, 0.1292], ["O", 0.9533, 0.5954, 0.49], ["Ta", 0.9685, 0.4209, 0.1247], ["O", 0.6158, 0.91, 0.194], ["O", 0.6049, 0.4218, 0.9797], ["Ta", 0.9856, 0.1385, 0.299], ["O", 0.7383, 0.8737, 0.8068], ["O", 0.8471, 0.7874, 0.613], ["O", 0.2989, 0.3305, 0.9641], ["O", 0.7985, 0.4624, 0.8423], ["O", 0.9904, 0.5091, 0.2663], ["Ta", 0.6126, 0.9487, 0.5227], ["O", 0.2391, 0.9163, 0.0635], ["O", 0.9994, 0.2526, 0.4408], ["O", 0.0968, 0.2622, 0.7587], ["O", 0.1576, 0.7408, 0.9608], ["O", 0.7071, 0.0755, 0.5859], ["Ta", 0.8126, 0.7132, 0.4661], ["O", 0.7238, 0.5829, 0.4653], ["Ta", 0.921, 0.3585, 0.805], ["Ta", 0.2907, 0.467, 0.4757], ["O", 0.6079, 0.1886, 0.2507], ["O", 0.1356, 0.3801, 0.1215], ["O", 0.3542, 0.2534, 0.7496], ["O", 0.2728, 0.0012, 0.2916], ["O", 0.0866, 0.7887, 0.4535], ["O", 0.964, 0.9526, 0.8708], ["O", 0.9257, 0.2776, 0.2081], ["O", 0.236, 0.1676, 0.4987], ["O", 0.1793, 0.6788, 0.7366], ["Ta", 0.2355, 0.7476, 0.11], ["O", 0.5909, 0.1833, 0.7655], ["Ta", 0.3811, 0.4864, 0.9984], ["Ca", 0.9221, 0.1143, 0.9749], ["O", 0.4595, 0.0634, 0.5911], ["Ta", 0.1049, 0.2296, 0.5686], ["O", 0.8681, 0.3314, 0.6339], ["Ta", 0.5804, 0.8185, 0.8066], ["O", 0.4564, 0.4172, 0.4458], ["O", 0.5079, 0.5974, 0.0594], ["O", 0.2014, 0.5839, 0.4051], ["Ta", 0.1945, 0.0587, 0.1385], ["O", 0.0282, 0.4822, 0.7724], ["O", 0.2842, 0.5884, 0.088], ["O", 0.2922, 0.0656, 0.8261], ["O", 0.6355, 0.6469, 0.7902], ["O", 0.7467, 0.0894, 0.0582], ["O", 0.0235, 0.0405, 0.1594], ["O", 0.6381, 0.3853, 0.6925], ["O", 0.2631, 0.9435, 0.5348], ["O", 0.0577, 0.0825, 0.6228], ["Ta", 0.6944, 0.0606, 0.2023], ["O", 0.4329, 0.1912, 0.3836], ["O", 0.2655, 0.369, 0.3385], ["Ta", 0.7206, 0.23, 0.6652], ["O", 0.5035, 0.9674, 0.821], ["O", 0.023, 0.544, 0.0123], ["O", 0.8227, 0.2039, 0.7973], ["O", 0.6633, 0.6577, 0.195], ["O", 0.0321, 0.0177, 0.4064], ["O", 0.4138, 0.7469, 0.7972], ["O", 0.2483, 0.5329, 0.8816]]}, "structure_after_r2scan": {"lattice_angstrom": [[10.92, -0.0, -0.011], [-0.0, 11.32, -0.281], [-0.011, -0.281, 11.602]], "sites_fractional": [["Ca", 0.1837, 0.9014, 0.8592], ["O", 0.4487, 0.515, 0.8113], ["O", 0.8839, 0.7191, 0.3267], ["O", 0.3496, 0.1718, 0.1167], ["Ta", 0.9088, 0.8524, 0.7675], ["Ta", 0.5444, 0.3085, 0.3931], ["Ta", 0.0418, 0.6555, 0.3613], ["Ta", 0.0663, 0.6127, 0.884], ["O", 0.7808, 0.4429, 0.0998], ["O", 0.6851, 0.2843, 0.4838], ["O", 0.9851, 0.3118, 0.9538], ["Ta", 0.2177, 0.2211, 0.8642], ["O", 0.6121, 0.4096, 0.2772], ["O", 0.4076, 0.7744, 0.1821], ["O", 0.1647, 0.205, 0.2429], ["Ta", 0.5672, 0.7594, 0.1318], ["Ta", 0.2838, 0.3231, 0.1715], ["O", 0.5719, 0.8394, 0.6466], ["Ta", 0.0965, 0.9496, 0.5275], ["O", 0.4363, 0.4129, 0.1225], ["O", 0.4964, 0.9567, 0.4082], ["O", 0.0568, 0.8944, 0.6768], ["O", 0.1314, 0.7286, 0.2293], ["O", 0.1609, 0.1274, 0.9839], ["O", 0.7053, 0.8414, 0.4392], ["Ta", 0.3479, 0.0443, 0.4394], ["O", 0.1916, 0.3601, 0.5454], ["O", 0.3245, 0.5805, 0.5922], ["Ta", 0.3185, 0.6302, 0.7469], ["Ta", 0.6349, 0.4905, 0.816], ["Ca", 0.8508, 0.4233, 0.4454], ["O", 0.5893, 0.8101, 0.9816], ["O", 0.8245, 0.0887, 0.2913], ["O", 0.9335, 0.7119, 0.8421], ["Ta", 0.4444, 0.0996, 0.7558], ["Ta", 0.6184, 0.481, 0.1321], ["O", 0.9576, 0.5949, 0.4915], ["Ta", 0.9623, 0.4206, 0.1284], ["O", 0.635, 0.9027, 0.1974], ["O", 0.5773, 0.4156, 0.955], ["Ta", 0.9944, 0.139, 0.287], ["O", 0.7437, 0.8948, 0.8086], ["O", 0.8463, 0.786, 0.6202], ["O", 0.2789, 0.3452, 0.9805], ["O", 0.8015, 0.4598, 0.8584], ["O", 0.9624, 0.5054, 0.2693], ["Ta", 0.6089, 0.9398, 0.5302], ["O", 0.2641, 0.913, 0.0652], ["O", 0.9947, 0.2574, 0.4196], ["O", 0.0976, 0.2572, 0.7505], ["O", 0.1448, 0.7428, 0.979], ["O", 0.7102, 0.0716, 0.5733], ["Ta", 0.8088, 0.7046, 0.4762], ["O", 0.7145, 0.5762, 0.4796], ["Ta", 0.9295, 0.3563, 0.8103], ["Ta", 0.2935, 0.4593, 0.4706], ["O", 0.5752, 0.1784, 0.2667], ["O", 0.14, 0.4056, 0.1492], ["O", 0.3751, 0.2551, 0.8022], ["O", 0.2873, 0.0137, 0.289], ["O", 0.068, 0.7978, 0.4545], ["O", 0.9796, 0.9563, 0.8793], ["O", 0.9353, 0.2642, 0.1771], ["O", 0.198, 0.1226, 0.5238], ["O", 0.1668, 0.7036, 0.7583], ["Ta", 0.2424, 0.7462, 0.1156], ["O", 0.5944, 0.185, 0.7409], ["Ta", 0.3883, 0.486, 0.9727], ["Ca", 0.9255, 0.1153, 0.9927], ["O", 0.4482, 0.0422, 0.6051], ["Ta", 0.0616, 0.2308, 0.5707], ["O", 0.9044, 0.3233, 0.6239], ["Ta", 0.5877, 0.8217, 0.8164], ["O", 0.4692, 0.4278, 0.4881], ["O", 0.5201, 0.6033, 0.038], ["O", 0.1927, 0.5591, 0.3883], ["Ta", 0.2212, 0.0603, 0.14], ["O", 0.0301, 0.4865, 0.7728], ["O", 0.2953, 0.5923, 0.0741], ["O", 0.2681, 0.068, 0.7915], ["O", 0.6448, 0.655, 0.7955], ["O", 0.7308, 0.1003, 0.0631], ["O", 0.0438, 0.0364, 0.1522], ["O", 0.6569, 0.3921, 0.6859], ["O", 0.2654, 0.9155, 0.5147], ["O", 0.9853, 0.0881, 0.5925], ["Ta", 0.6826, 0.066, 0.2038], ["O", 0.4264, 0.1946, 0.4422], ["O", 0.3398, 0.3691, 0.3209], ["Ta", 0.7255, 0.2285, 0.6503], ["O", 0.503, 0.9785, 0.8423], ["O", 0.0045, 0.5427, 0.0137], ["O", 0.827, 0.2125, 0.7844], ["O", 0.6532, 0.6354, 0.2038], ["O", 0.0379, 0.0172, 0.3834], ["O", 0.4101, 0.7588, 0.8012], ["O", 0.2432, 0.539, 0.8709]]}, "run_times": ["r²SCAN and HSE06 on the channel's crystal in our DFT code (4 atoms): 11 s on 16 vCPUs (Intel Xeon).", "melt, quench and vibrations of the glass with PET-MAD, 6 runs (97 atoms): 1,862 to 2,019 s each on 4 vCPUs (AMD EPYC).", "r²SCAN relaxation of the glass in our DFT code, 6 runs (97 atoms): 222 to 972 s each on 16 vCPUs (Intel Xeon).", "levels of the glass in our DFT code, once with HSE06 and twice with dielectric-dependent PBE0, 6 runs (97 atoms): 283 to 725 s each on 16 vCPUs (Intel Xeon).", "melt and quench of the insulator on the channel with PET-MAD, 10 runs (281 atoms): 801 to 2,322 s each on 16 vCPUs (AMD EPYC, Intel Xeon).", "r²SCAN relaxation of the stack in our DFT code, 10 runs (371 atoms): 545 to 1,282 s each on 16 vCPUs (Intel Xeon)."]}